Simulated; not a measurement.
{"formula": "TlMnCl3", "space_group": "Pnma", "property": "altermagnetism and spin splitting", "method": {"name": "r²SCAN+U+rVV10 (U = 1.7 eV on Mn)", "program": "dft", "known_error": "Its classing of a given order agreed with a second analysis for all 137 antiferromagnets in our tests, and r²SCAN overstated the largest splitting by 40% in the one metal that we set against photoemission (Yang et al., arXiv:2405.12575)."}, "notes": ["These values belong to the calculated collinear order, which may well not be the real one, and another order would have others.", "A mean splitting is over a k-mesh with points where symmetry allows no splitting, which in our tests made it typically 5% too low, and can hide most of a small one.", "The remaining notes are on the crystal's structure and ground state.", "In our tests on five chlorides and bromides, the gap in r²SCAN with a U was up to 1.5 eV too narrow.", "With spin–orbit coupling a gap in r²SCAN+U+rVV10 is usually too narrow, so it needn't be nearer the real one than the gap without.", "r²SCAN+U+rVV10 can choose the wrong magnetic order, or give one to a crystal that really has none."], "caution": "Some of these results are doubtful; see the notes after them.", "values": {"is_altermagnet": true, "largest_spin_moment_within_a_sphere_μB": 4.44, "wave_type": "d", "mean_splitting_in_the_top_1_eV_of_filled_states_eV": 0.009, "mean_splitting_in_the_bottom_1_eV_of_empty_states_eV": 0.004, "largest_splitting_in_those_filled_states_eV": 0.126, "is_clearly_below_other_sorts_of_order": false, "best_other_order_less_best_altermagnet_meV_per_magnetic_atom": 0.1}, "measured": ["Measured on TlMnCl3 (phase not stated): ordered moment 4.7 μB (for Mn, 4.2 K, neutron diffraction)."], "structure": {"cell": {"a": 8.848, "b": 3.807, "c": 14.618}, "sites": [["Tl", "4c", 0.0643, 0.25, 0.1752], ["Mn", "4c", 0.3367, 0.25, 0.9439], ["Cl", "4c", 0.2196, 0.25, 0.7925], ["Cl", "4c", 0.3264, 0.25, 0.5022], ["Cl", "4c", 0.4758, 0.25, 0.1002]], "relaxed_in": "r²SCAN+U+rVV10 (U = 1.7 eV on Mn)", "starting_structure": "a calculated one from the Materials Project"}, "ground_state": {"method": "r²SCAN+U+rVV10", "program": "dft", "energy_above_hull_meV_per_atom": 0, "magnetic_order": "antiferromagnetic", "kind_of_order_is_decided_in_this_method": false}, "notes_on_the_results": {"notes": ["In the calculated order, spins are parallel out to 6.61 Å, and opposed in all of the Mn–Mn pairs at 7.19 Å and in none at 7.61 Å. The real crystal's pattern can be another.", "It is an altermagnet, of d-wave type. No translation or inversion takes one spin's atoms to the other's, but a twofold screw rotation does. So the two spins' bands are split, with a sign that changes across two surfaces through Γ. Of the orders that were searched, the best that isn't an altermagnet lies within 0.5 meV per Mn of it, which is too close to rank. That compares the best order of each sort on the structure and k-points of the search's rougher runs, and so leaves out what each gains by relaxing. The two oppose about the same shares of the near pairs of spins, so a list of orders by those shares may show them as one. An order that alternates from cell to cell is no altermagnet. For each of the 7 distinct ways to double the cell, the one that is most like this order was also run, with no atom moved from this order's own relaxed structure. The lowest of those, which alternates across the (100) planes, lies within 0.5 meV per Mn of it, which is too close to rank. The energy that is given for the best other order counts the lowest of the doubled cells too.", "The splittings leave out spin–orbit coupling, and are between each band and the same band of the other spin at its k-point. The largest splitting found in the top 1 eV of the filled states is 0.13 eV, between −1.05 and −0.93 eV from the valence top, at a point near k = (0.4, 0, 0.33). Bands are paired in order of energy, which understates a splitting where they cross. Here k is in the reciprocal axes of the conventional cell.", "The remaining notes are on the crystal's structure and ground state.", "The magnetic order is undecided, since the lowest states are too close to rank with confidence.", "The gap depends on the order: in r²SCAN+U+rVV10 and on the same k-points, another state, with a net moment of 5.0 μB per formula unit, has a gap that is 0.15 eV narrower."]}, "run_times": {"this_property": ["r²SCAN+U+rVV10 single point, 8 runs (spin-polarised): from 17 s (20 atoms, 48 k-points) to 29 s (40 atoms, 24 k-points) on 16 vCPUs (AMD EPYC), summing to 3.5 min."]}}